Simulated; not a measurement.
{"formula": "KSc5Se8", "space_group": "C2/m", "property": "Bader charges", "method": {"name": "r²SCAN+rVV10, with Bader's analysis of the density", "program": "our DFT code", "known_error": "In our tests on over 100 crystals, our DFT code's and VASP's mean charges of an element differed by 0.01 e in the median, and by about 0.3 e at most, in perchlorates, where our DFT code's match a calculation with all the electrons."}, "notes": ["Sites are numbered by element in the order of the structure's list, and are given only where an element's atoms differ by 0.05 e or more.", "A Bader charge is not an oxidation state: in a salt it's usually smaller, and in an alloy it also counts how the atoms share the space.", "Our own script averages the atoms' charges, and gives any maximum of the density on a bond between two like atoms of a non-metal or metalloid to those atoms.", "The remaining notes are on the crystal's structure and ground state.", "The gap in r²SCAN+rVV10 is typically 20 to 30% too narrow, by our tests."], "values": {"mean_charges_e": {"K": 0.87, "Sc": 1.79, "Se": -1.23}, "charges_of_unlike_sites_e": {"Se1": -1.23, "Se2": -1.29, "Se3": -1.19, "Se4": -1.22}, "mean_basin_volumes_Å3": {"K": 24.5, "Sc": 10.7, "Se": 34.3}}, "structure": {"cell": {"a": 19.856, "b": 3.87, "c": 9.479, "beta": 104.59}, "sites": [["K", "2a", 0, 0, 0], ["Sc", "2d", 0, 0.5, 0.5], ["Sc", "4i", 0.1551, 0, 0.4623], ["Sc", "4i", 0.2044, 0, 0.8438], ["Se", "4i", 0.0768, 0, 0.6563], ["Se", "4i", 0.2659, 0, 0.347], ["Se", "4i", 0.3339, 0, 0.0042], ["Se", "4i", 0.4183, 0, 0.6914]], "relaxed_in": "r²SCAN+rVV10", "starting_structure": "a calculated one from the Alexandria database"}, "ground_state": {"method": "r²SCAN+rVV10", "program": "our DFT code", "energy_above_hull_meV_per_atom": 5, "magnetic_order": "none"}, "run_times": {"this_property": ["Our DFT code, r²SCAN+rVV10 single point with Bader charges (14 atoms, 120 k-points): 19 s on 16 vCPUs (Intel Xeon)."]}}